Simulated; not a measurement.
{"formula": "EuPtGa", "space_group": "Pnma", "property": "magnetic moments under pressure", "method": {"name": "r²SCAN, from cells of slightly less and more volume with the shape and atoms relaxed, at 0 K", "program": "dft", "known_error": "In our tests of r²SCAN on three strongly magnetic metals, the net moment's fall with pressure was within 12% of the measured one in two of them, but three times too small in YFe₂, and in 29 crystals whose d ln m/d ln V was 1 or more, another meta-GGA found no magnetic order in half, and typically differed by a factor of two in the rest."}, "notes": ["The values leave out spin–orbit coupling.", "The remaining notes are on the crystal's structure and ground state.", "r²SCAN puts Eu's filled 4f levels too high, which narrows the gap of a compound of divalent Eu or closes it, and its volume can be 5% too small. It also binds trivalent Eu too weakly, by about 0.6 eV for each Eu atom beyond its usual error, in our test against measurement.", "r²SCAN can choose the wrong magnetic order in a metal."], "values": {"log_moment_slope_with_log_volume": 0.05, "hydrostatic_bulk_modulus_GPa": 89.7}, "structure": {"cell": {"a": 7.208, "b": 4.475, "c": 7.716}, "sites": [["Eu", "4c", 0.0169, 0.25, 0.1891], ["Pt", "4c", 0.2933, 0.25, 0.8962], ["Ga", "4c", 0.1624, 0.25, 0.5748]], "relaxed_in": "r²SCAN", "starting_structure": "a calculated one from the Materials Project"}, "ground_state": {"method": "r²SCAN", "program": "dft", "energy_above_hull_meV_per_atom": 0, "magnetic_order": "antiferromagnetic"}, "notes_on_the_results": {"notes": ["With 2% less and more volume (steps of 0.02 in ln V), and the shape and atoms relaxed, in the same magnetic order, the pressure changes by +1.88 and −1.71 GPa, which is a bulk modulus of 89.7 GPa. Each 1% of volume changes a by 0.46%, b by 0.23% and c by 0.30%.", "The integral of the spin density's size, which is 2.36 μB per atom, changes by −0.10% when squeezed and by +0.09% when stretched, so d ln m/d ln V is 0.05."]}, "run_times": {"this_property": ["r²SCAN relaxation in a fixed cell, 7 runs (24 atoms, 200 k-points, spin-polarised): from 94 s (2 steps) to 4.2 min (4 steps) on 16 vCPUs (AMD EPYC), summing to 20 min."]}}